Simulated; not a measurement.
{"formula": "ScNi4In", "space_group": "F-43m", "property": "orbital make-up of the electronic states", "method": {"name": "r²SCAN, with Löwdin's projections of the states", "program": "our DFT code", "known_error": "In our tests on 61 crystals, our DFT code and VASP agreed within 0.05 eV on a centre and 1 point on a share nine times in ten, but another choice of orbitals often changes a share by 10 to 60% of itself, and typically moves a centre by 0.1 eV, or by 0.3 for an early metal's d and 0.7 for a metal's p."}, "notes": ["Our DFT code projects the states on free atoms' orbitals, made orthogonal by Löwdin's method, and our own script averages over energy, so counts and shares are approximate.", "A shell's centre is the mean energy of the middle 80% of its filled states, over all its element's atoms, and its marks are the means around their 10% and 90% points. Its count includes its share of the bonds, so a formally empty shell has one too.", "Energies are from the Fermi level, and states are counted down to −12 eV, or −17 for Sc 3d, In 5s and In 5p. A shell may have gaps between its marks, so its centre is a mean and needn't be a level. Weight in a distant band can pull a mark far out, and the centre too.", "Densities of states are of both spins, and are converged to about 5%, except beside narrow peaks and in dips. Those at the Fermi level are averaged over about 0.1 eV, so beside a steep edge they take in its tail.", "The rest of the states lies in shells that aren't named, such as most elements' outer s, or in no orbital, as between the atoms. Most metals' empty p shells aren't projected on, so their neighbours' counts and shares take in part of that weight.", "The d shell of Sc is wide enough to take in part of the neighbours' states, so its weight in the filled states and at the Fermi level can be too high.", "These states are calculated without spin–orbit coupling, which would split In 5p."], "values": {"filled_shells": {"Sc 3d": {"electrons_per_atom": 2.0, "centre_eV": -2.52, "lower_mark_eV": -5.4, "upper_mark_eV": -0.7}, "Ni 3d": {"electrons_per_atom": 8.9, "centre_eV": -1.98, "lower_mark_eV": -3.5, "upper_mark_eV": -0.7}, "In 5s": {"electrons_per_atom": 1.3, "centre_eV": -6.85, "lower_mark_eV": -8.6, "upper_mark_eV": -2.4}, "In 5p": {"electrons_per_atom": 2.5, "centre_eV": -3.87, "lower_mark_eV": -6.2, "upper_mark_eV": -1.5}}, "states_at_the_fermi_level_per_eV_per_atom": 0.74, "mean_states_per_eV_per_atom_in_ranges_from_the_fermi_level": {"−1.5 to 0 eV": 1.61, "−0.3 to 0 eV": 0.72, "0 to 0.3 eV": 0.72, "0 to 1.5 eV": 0.48}, "shares_at_the_fermi_level_percent": {"Ni 3d": 70, "In 5p": 10, "Sc 3d": 7, "In 5s": 1, "the rest": 11}, "states_at_the_fermi_level_per_eV_per_atom_of_its_element": {"Sc 3d": 0.33, "Ni 3d": 0.78, "In 5s": 0.055, "In 5p": 0.42}}, "structure": {"cell": {"a": 6.834}, "sites": [["Sc", "4a", 0, 0, 0], ["Ni", "16e", 0.6246, 0.6246, 0.6246], ["In", "4c", 0.25, 0.25, 0.25]], "relaxed_in": "r²SCAN", "starting_structure": "a calculated one from the Materials Project"}, "ground_state": {"method": "r²SCAN", "program": "our DFT code", "energy_above_hull_meV_per_atom": 0, "magnetic_order": "none"}, "notes_on_the_results": {"notes": ["Within 1.5 eV of the Fermi level the density of states, per eV and atom and averaged over about 0.1 eV, is highest (3.17) at −1.10 eV. It stays above half of that from −1.33 to −0.63 eV. Within 1.5 eV of the Fermi level it is lowest (0.060) at +1.15 eV."]}, "run_times": {"this_property": ["Our DFT code, r²SCAN single point with density of states (6 atoms, 9×9×9 k-mesh, 17×17×17 k-mesh for the density of states): 34 s on 4 vCPUs (AMD EPYC)."]}}